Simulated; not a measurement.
{"formula": "Nd3Ni2Sn7", "space_group": "Cmmm", "property": "optical response and colour of a metal", "method": {"name": "r²SCAN", "program": "our DFT code", "known_error": "In our tests on 21 metals, its reflectance near 633 nm missed the measured one by 4 percentage points in the median, but by 19 to 28 in copper, TiN and AuAl₂, and in an earlier test by 38 in VN."}, "notes": ["The spectrum is that of independent particles, without local fields or spin–orbit coupling. The free electrons' damping isn't calculated, but taken as 0.1 eV. The transitions between bands are smeared by 0.1 eV, and their lifetimes, which would smooth peaks and dips, are left out.", "A reflectance is a flat surface's at normal incidence, and the colour is that of its mirror reflection in daylight. They and ε are means over polarisations. The film is free-standing and has that mean ε, and the sunlight is AM1.5G. The sphere is far smaller than the wavelength, and a value for a range is a mean over photon energy.", "The 4f electrons of Nd are held in the core, so every transition from or to them is missing.", "The lowest plasmon is taken as the first energy at which ε₁ rises through zero with an ε₂ under 2, or under 5 if that zero is sharp. The strongest peak of energy loss can lie far higher. Over 8 eV ε₁ often grazes zero, so the plasmon can be many eV wide, and another zero could have counted. Its energy hasn't been tested against measurement.", "The remaining notes are on the crystal's structure and ground state.", "Nd is calculated as trivalent, with its 4f electrons held in the core, so their moment and levels are left out. Its PAW file is pslibrary's, regenerated with an added f projector that was set by agreement with VASP.", "The ground state's values with spin–orbit coupling are our DFT code's without it, plus the changes that VASP finds in r²SCAN, since our DFT code can't add it with our PAW files that hold 4f electrons in the core."], "values": {"unscreened_plasma_energy_of_free_electrons_eV": 3.44, "least_unscreened_plasma_energy_over_polarisations_eV": 2.68, "polarisation_of_plasmon_and_onset": "along a", "lowest_plasmon_eV": 13.74, "interband_onset_eV": null, "reflectance_percent": {"450 nm": 55, "550 nm": 56, "633 nm": 59, "650 nm": 60}, "permittivity_at_633_nm": {"ε1": -4.2, "ε2": 21}, "interband_ε2": {"0.5 eV": 72, "0.75 eV": 54, "1 eV": 44, "1.25 eV": 37, "1.5 eV": 31, "2 eV": 21, "3 eV": 15, "5 eV": 8.3}, "plasmonic_quality_−ε1/ε2_at_633_nm": 0.2, "colour_CIELAB": {"L*": 80, "a*": 2, "b*": 0, "C*": 2}, "sunlight_absorbed_by_an_opaque_piece_percent": 38, "daylight_through_a_10_nm_film_percent": 22, "width_of_hyperbolic_range_eV": 0.0, "absorption_of_a_small_sphere_in_water_um2_per_um3": {"400 to 700 nm": 14, "700 to 1350 nm": 4.3}, "mean_interband_ε2_from_800_to_2500_nm": 46}, "structure": {"cell": {"a": 4.591, "b": 27.448, "c": 4.571}, "sites": [["Nd", "2a", 0, 0, 0], ["Nd", "4j", 0, 0.3148, 0.5], ["Ni", "4i", 0, 0.1283, 0], ["Sn", "2c", 0.5, 0, 0.5], ["Sn", "4i", 0, 0.2184, 0], ["Sn", "4i", 0, 0.4096, 0], ["Sn", "4j", 0, 0.0901, 0.5]], "relaxed_in": "r²SCAN", "starting_structure": "a calculated one from the Materials Project"}, "ground_state": {"method": "r²SCAN", "program": "our DFT code", "energy_above_hull_meV_per_atom": 21, "magnetic_order_without_4f_moments": "none"}, "notes_on_the_results": {"notes": ["The free electrons' plasma energy is 3.44 eV (4.1 along a, 2.7 along b and 3.5 along c). The plasmon is given for light polarised along a, where the crystal conducts best. That polarisation's ε₁ first rises through zero at 2.36 eV, but with an ε₂ of 18 that is too damped to count as a plasmon. The lowest zero that is sharp, or has little loss, is the plasmon at 13.74 eV.", "For light polarised along a, the ε₂ of the transitions between bands is already over 1 at 0.3 eV, the lowest energy that is looked at, so no onset is given. A clear window, in which it stays under 1 just above the plasmon, is looked for only where the plasmon lies under 5 eV.", "At 633 nm, depending on the polarisation, it reflects 59% along a, 57% along b and 61% along c, a contrast of 4 points.", "The absorption of a small sphere of it in water has no strong, clear peak between 0.5 and 5 eV, but rises to 64 μm² per μm³ by 5 eV. The sphere's plasmon needs ε₁ near −3.5 and a small ε₂.", "From 0.35 eV to 1.29 eV, ε₁ is negative for one polarisation and positive for another, and that is the widest of several such stretches. But to count as hyperbolic it has to be larger in size than ε₂ in both, and no such range is 0.05 eV wide. Within that stretch it comes nearest at 0.62 eV, where ε is −29 + 70i along a, 14 + 67i along b and −29 + 62i along c."]}, "run_times": {"this_property": ["Our DFT code, r²SCAN single point with independent-particle optics (12 atoms, 196 k-points, 106 empty bands): 50 min on 4 vCPUs (AMD EPYC)."]}}